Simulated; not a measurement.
{"material": "Mo₃S₄ on 4H-SiC(0001)", "family": "contacts to silicon carbide", "design": {"semiconductor": "4H-SiC", "face": "(0001)", "contact": "Mo3S4"}, "name": "Mo₃S₄ on 4H-SiC(0001)", "semiconductor": "4H-SiC", "semiconductor_face": "(0001)", "contact": "Mo3S4", "contact_structure": "relaxed from COD 1539033", "contact_space_group": "R-3", "spin": "none, so any magnetic order is left out", "terminating_element": null, "segregated_element": null, "method": "Periodic cells of alternating semiconductor and contact, each with two interfaces and its own orientation of the contact, which takes the strain. The learned potential PET-MAD chose each cell's endings and arrangement. Our DFT code then relaxed all but the semiconductor's middle in r²SCAN (PAW, 480 eV). A barrier joins r²SCAN's Fermi level to the bulk's HSE06 band edges through the electrostatic potential in that middle, with spin–orbit coupling in the valence edge. It is the named face's, and the interface energy is the mean of that face's and the opposite one's. The interface energy is against the bulk semiconductor and the strained contact, whose strain energy is the learned potential's, at the chemical potentials given, which are in the middle of any range that is left free, and against the pure element for any added atoms. That with no reservoir has each cell at the potentials that favour it least, of those that the two crystals allow. A relaxation has settled once its forces are under 0.12 eV/Å and the next step promises under 0.03 eV, or once they are under 0.35 eV/Å and two steps have gained under 0.03 eV.", "check_against_measurements": {"summary": "This method failed its comparison with measurements on such contacts. Against 8 published barriers of cleanly laid or reacted contacts on bare 6H-SiC, it was 0.39 eV off (root mean square), and 0.18 eV too high on average. Seven more, on oxygen-covered 3C-SiC, were 0.71 eV too low. Over all 15, the difference between two contacts was 0.51 eV off, which is worse than the 0.41 eV of predicting none, and had the right sign in only 12 of 23 pairs that differ by 0.2 eV or more. Most compounds, and interface energies, are unchecked. The calculated gaps are 0.11 to 0.14 eV under the measured ones in Hara's thesis (Kyoto University). So these values are this method's, and aren't known to be a real contact's.", "properties": {}}, "notes": ["on this polar face the barrier is rough, as the potential's slope in the semiconductor's middle is followed in a straight line to the face", "every interface is clean and at 0 K; the search lets the outer 3 to 4 Å of each crystal mix, which for a reactive metal can take up most or all of the contact, as that may be only 11 Å thick", "the search is short and can miss the lowest arrangement, and the barriers have no image lowering or band bending", "the k-mesh is shifted to leave out the zone's centre, so states at a band's very edge aren't sampled; a negative barrier means that the Fermi level lies in the band, and its size is rough", "VASP supplied the band edges' small steps from the k-mesh to the true extrema, and the spin–orbit shift", "the search could add or remove outer atoms, so the element that meets the contact needn't be the one that usually ends this face"], "electron_barrier_eV": 0.74, "hole_barrier_eV": 2.39, "hse06_band_gap_eV": 3.14, "interface_energy_J_per_m2": 2.0, "interface_energy_with_no_reservoir_J_per_m2": 2.46, "values_are": "means over the cells", "cells_without_a_result": 0, "barrier_standard_error_eV": 0.19, "barrier_standard_error_is": "from the 0.27 eV by which such a contact's cells usually scatter", "chemical_potentials_against_the_elements_eV": {"Si": -0.36, "C": -0.36, "Mo": -0.92, "S": -0.69}, "cells": [{"contact_face": "(0001)", "contact_strains_percent": [-0.2, -0.2], "area_angstrom2": 73.7, "formula": "C81Mo24S32Si90", "electron_barrier_eV": 0.68, "hole_barrier_eV": 2.46, "interface_energy_J_per_m2": 1.98, "rough_electron_barrier_at_the_opposite_face_eV": 1.3, "k_mesh": [4, 4, 1], "largest_force_eV_per_angstrom": 0.186, "relaxation_settled": true, "thickest_mixed_layer_angstrom": 0.0, "contact_atoms": 56, "contact_atoms_over_3.6_angstrom_from_the_semiconductors": 42, "structure_from_the_learned_potential": {"lattice_angstrom": [[9.227, 0.0, 0.0], [-4.614, 7.991, 0.0], [-1.519, -0.792, 39.574]], "species": ["S", "S", "S", "S", "Mo", "Mo", "Mo", "Mo", "Mo", "Mo", "S", "S", "S", "S", "Si", "Si", "Si", "Si", "Si", "Si", "Si", "Si", "Si", "C", "C", "C", "C", "C", "C", "C", "C", "C", "Si", "Si", "Si", "Si", "Si", "Si", "Si", "Si", "Si", "C", "C", "C", "C", "C", "C", "C", "C", "C", "Si", "Si", "Si", "Si", "Si", "Si", "Si", "Si", "Si", "C", "C", "C", "C", "C", "C", "C", "C", "C", "Si", "Si", "Si", "Si", "Si", "Si", "Si", "Si", "Si", "C", "C", "C", "C", "C", "C", "C", "C", "C", "Si", "Si", "Si", "Si", "Si", "Si", "Si", "Si", "Si", "C", "C", "C", "C", "C", "C", "C", "C", "C", "Si", "Si", "Si", "Si", "Si", "Si", "Si", "Si", "Si", "C", "C", "C", "C", "C", "C", "C", "C", "C", "Si", "Si", "Si", "Si", "Si", "Si", "Si", "Si", "Si", "C", "C", "C", "C", "C", "C", "C", "C", "C", "Si", "Si", "Si", "Si", "Si", "Si", "Si", "Si", "Si", "C", "C", "C", "C", "C", "C", "C", "C", "C", "Si", "Si", "Si", "Si", "Si", "Si", "Si", "Si", "Si", "C", "C", "C", "C", "C", "C", "C", "C", "C", "Si", "Si", "Si", "Si", "Si", "Si", "Si", "Si", "Si", "S", "S", "S", "S", "Mo", "Mo", "Mo", "Mo", "Mo", "Mo", "S", "S", "S", "S", "S", "S", "S", "S", "Mo", "Mo", "Mo", "Mo", "Mo", "Mo", "S", "S", "S", "S", "S", "S", "S", "S", "Mo", "Mo", "Mo", "Mo", "Mo", "Mo", "S", "S", "S", "S"], "cartesian_positions_angstrom": [[4.635, 2.63, -16.1], [2.994, 5.598, -15.93], [-1.823, 7.706, -15.922], [-1.241, 2.456, -15.927], [5.304, 6.486, -15.807], [0.796, 1.159, -15.792], [2.984, 8.02, -15.814], [3.683, 1.351, -14.27], [3.929, 4.044, -14.246], [6.183, 2.446, -14.232], [1.765, 2.872, -14.203], [5.723, 0.032, -14.162], [6.228, 4.889, -14.128], [4.459, 7.748, -14.002], [4.585, 2.612, -12.331], [3.026, 5.36, -12.295], [2.676, 0.088, -12.273], [-2.33, 5.753, -12.261], [7.803, 2.396, -12.263], [1.521, 7.137, -12.254], [0.893, 3.048, -12.232], [0.003, 5.295, -12.107], [0.319, 0.562, -12.101], [1.52, 7.917, -10.479], [-3.012, 5.345, -10.47], [4.608, 2.65, -10.444], [1.496, 2.711, -10.408], [3.104, 5.314, -10.394], [3.053, 0.026, -10.378], [7.675, 2.634, -10.372], [0.001, 0.02, -10.333], [-0.0, 5.312, -10.246], [4.661, 4.442, -9.848], [6.136, 1.721, -9.837], [3.046, 1.799, -9.809], [3.081, 7.097, -9.782], [-0.031, 7.109, -9.751], [-3.071, 7.107, -9.744], [-1.541, 4.412, -9.732], [1.557, 4.456, -9.708], [-0.017, 1.796, -9.686], [4.635, 4.437, -7.93], [6.141, 1.749, -7.924], [3.064, 1.791, -7.906], [3.073, 7.101, -7.891], [-3.075, 7.096, -7.867], [-0.011, 7.112, -7.868], [-1.545, 4.423, -7.856], [1.552, 4.444, -7.842], [0.0, 1.783, -7.834], [6.147, 3.532, -7.258], [4.602, 0.892, -7.253], [4.615, 6.207, -7.253], [3.093, 3.556, -7.249], [7.68, 0.881, -7.243], [1.544, 0.887, -7.234], [1.535, 6.226, -7.234], [-1.541, 6.207, -7.232], [0.005, 3.558, -7.214], [1.537, 6.22, -5.347], [4.61, 0.891, -5.358], [3.083, 3.553, -5.356], [4.612, 6.211, -5.359], [7.685, 0.887, -5.353], [6.149, 3.544, -5.362], [-1.539, 6.212, -5.346], [1.542, 0.888, -5.348], [0.002, 3.554, -5.336], [3.076, 7.102, -4.723], [6.148, 1.774, -4.723], [4.616, 4.437, -4.724], [-3.078, 7.101, -4.723], [-0.0, 1.774, -4.722], [-1.541, 4.436, -4.722], [-0.003, 7.105, -4.723], [3.078, 1.778, -4.722], [1.542, 4.442, -4.722], [3.076, 7.103, -2.836], [6.152, 1.776, -2.836], [4.614, 4.44, -2.836], [-3.076, 7.103, -2.836], [0.0, 1.776, -2.836], [-1.538, 4.44, -2.836], [0.0, 7.103, -2.836], [3.076, 1.776, -2.836], [1.538, 4.44, -2.836], [0.0, 0.0, -2.205], [7.69, 2.664, -2.205], [6.152, 5.327, -2.205], [-1.538, 7.991, -2.205], [1.538, 2.664, -2.205], [0.0, 5.327, -2.205], [1.538, 7.991, -2.205], [4.614, 2.664, -2.205], [3.076, 5.327, -2.205], [0.0, 0.0, -0.312], [7.69, 2.664, -0.312], [6.152, 5.327, -0.312], [-1.538, 7.991, -0.312], [1.538, 2.664, -0.312], [0.0, 5.327, -0.312], [1.538, 7.991, -0.312], [4.614, 2.664, -0.312], [3.076, 5.327, -0.312], [3.076, 7.103, 0.312], [6.152, 1.776, 0.312], [4.614, 4.44, 0.312], [-3.076, 7.103, 0.312], [0.0, 1.776, 0.312], [-1.538, 4.44, 0.312], [0.0, 7.103, 0.312], [3.076, 1.776, 0.312], [1.538, 4.44, 0.312], [3.076, 7.103, 2.199], [6.152, 1.776, 2.199], [4.614, 4.44, 2.199], [-3.076, 7.103, 2.199], [0.0, 1.776, 2.199], [-1.538, 4.44, 2.199], [0.0, 7.103, 2.199], [3.076, 1.776, 2.199], [1.538, 4.44, 2.199], [1.538, 6.215, 2.83], [4.614, 0.888, 2.83], [3.076, 3.552, 2.83], [4.614, 6.215, 2.83], [7.69, 0.888, 2.83], [6.152, 3.552, 2.83], [-1.538, 6.215, 2.83], [1.538, 0.888, 2.83], [0.0, 3.552, 2.83], [1.537, 6.214, 4.729], [4.612, 0.893, 4.734], [3.074, 3.55, 4.734], [4.618, 6.216, 4.729], [7.688, 0.892, 4.729], [6.153, 3.555, 4.733], [-1.535, 6.216, 4.733], [1.543, 0.889, 4.734], [-0.002, 3.552, 4.733], [3.077, 7.104, 5.338], [6.15, 1.78, 5.346], [4.612, 4.44, 5.339], [-3.071, 7.104, 5.346], [0.003, 1.774, 5.339], [-1.537, 4.441, 5.347], [0.002, 7.108, 5.34], [3.076, 1.777, 5.363], [1.536, 4.437, 5.345], [3.077, 7.106, 7.223], [0.006, 7.113, 7.236], [4.604, 4.442, 7.235], [0.006, 1.769, 7.235], [6.146, 1.785, 7.248], [1.535, 4.433, 7.247], [-3.065, 7.106, 7.248], [3.077, 1.778, 7.281], [-1.537, 4.44, 7.277], [6.12, 5.334, 7.844], [0.022, 5.355, 7.844], [7.702, 2.633, 7.844], [1.547, 7.992, 7.858], [3.073, 5.337, 7.858], [4.61, 7.987, 7.857], [1.521, 2.658, 7.891], [-1.521, 7.982, 7.892], [4.616, 2.686, 7.892], [3.054, 5.33, 9.729], [6.162, 0.02, 9.73], [-4.603, 7.975, 9.73], [6.123, 5.325, 9.781], [0.01, 5.357, 9.781], [-1.52, 2.642, 9.782], [1.502, 2.653, 9.818], [-1.509, 7.969, 9.819], [4.621, 2.704, 9.819], [-1.538, 4.44, 9.985], [3.076, 1.778, 10.309], [1.542, 4.448, 10.347], [-3.082, 7.106, 10.347], [6.154, 1.771, 10.349], [3.076, 7.105, 10.432], [-0.014, 1.698, 10.557], [0.077, 7.133, 10.558], [4.552, 4.496, 10.559], [3.077, 1.78, 12.448], [1.467, 4.745, 12.522], [6.451, 1.693, 12.524], [-3.303, 6.894, 12.523], [8.527, 0.369, 12.815], [1.577, 7.202, 12.814], [3.745, 5.757, 12.824], [2.377, 3.15, 14.28], [2.243, 0.486, 14.278], [4.613, 1.702, 14.279], [0.255, 1.956, 14.45], [-0.278, 7.235, 14.448], [4.649, 4.137, 14.453], [3.07, 7.106, 14.689], [-1.532, 4.446, 15.938], [1.889, 4.337, 16.282], [5.893, 1.53, 16.281], [-3.16, 7.462, 16.282], [1.539, 1.879, 16.559], [3.939, 3.062, 16.557], [3.764, 0.391, 16.557], [-0.018, 4.329, 17.828], [6.847, 3.186, 17.828], [-2.199, 5.812, 17.824], [4.909, 4.672, 18.131], [-0.335, 1.913, 18.145], [0.062, 6.738, 18.13], [3.081, 1.776, 18.424], [3.078, 7.115, 19.632], [-2.741, 6.97, 19.911], [1.247, 4.22, 19.926], [6.103, 2.147, 19.918], [6.175, 4.548, 20.225], [-0.69, 5.703, 20.219], [-0.865, 3.068, 20.243], [4.612, 6.997, 21.5], [2.211, 5.84, 21.499], [7.01, 0.508, 21.492], [0.253, 7.389, 21.723], [4.249, 4.539, 21.743], [0.085, 1.416, 21.786], [-1.537, 4.45, 22.114]]}, "structure_relaxed_in_r2scan": {"lattice_angstrom": [[9.227, 0.0, 0.0], [-4.614, 7.991, 0.0], [-1.502, -0.751, 39.592]], "species": ["S", "S", "S", "S", "Mo", "Mo", "Mo", "Mo", "Mo", "Mo", "S", "S", "S", "S", "Si", "Si", "Si", "Si", "Si", "Si", "Si", "Si", "Si", "C", "C", "C", "C", "C", "C", "C", "C", "C", "Si", "Si", "Si", "Si", "Si", "Si", "Si", "Si", "Si", "C", "C", "C", "C", "C", "C", "C", "C", "C", "Si", "Si", "Si", "Si", "Si", "Si", "Si", "Si", "Si", "C", "C", "C", "C", "C", "C", "C", "C", "C", "Si", "Si", "Si", "Si", "Si", "Si", "Si", "Si", "Si", "C", "C", "C", "C", "C", "C", "C", "C", "C", "Si", "Si", "Si", "Si", "Si", "Si", "Si", "Si", "Si", "C", "C", "C", "C", "C", "C", "C", "C", "C", "Si", "Si", "Si", "Si", "Si", "Si", "Si", "Si", "Si", "C", "C", "C", "C", "C", "C", "C", "C", "C", "Si", "Si", "Si", "Si", "Si", "Si", "Si", "Si", "Si", "C", "C", "C", "C", "C", "C", "C", "C", "C", "Si", "Si", "Si", "Si", "Si", "Si", "Si", "Si", "Si", "C", "C", "C", "C", "C", "C", "C", "C", "C", "Si", "Si", "Si", "Si", "Si", "Si", "Si", "Si", "Si", "C", "C", "C", "C", "C", "C", "C", "C", "C", "Si", "Si", "Si", "Si", "Si", "Si", "Si", "Si", "Si", "S", "S", "S", "S", "Mo", "Mo", "Mo", "Mo", "Mo", "Mo", "S", "S", "S", "S", "S", "S", "S", "S", "Mo", "Mo", "Mo", "Mo", "Mo", "Mo", "S", "S", "S", "S", "S", "S", "S", "S", "Mo", "Mo", "Mo", "Mo", "Mo", "Mo", "S", "S", "S", "S"], "cartesian_positions_angstrom": [[4.734, 2.567, -16.144], [3.013, 5.548, -15.973], [-1.802, 7.643, -15.922], [-1.203, 2.397, -15.934], [5.314, 6.446, -15.784], [0.827, 1.123, -15.762], [2.994, 7.959, -15.794], [3.694, 1.363, -14.288], [3.972, 3.99, -14.313], [6.256, 2.425, -14.227], [1.772, 2.815, -14.244], [5.776, 0.072, -14.14], [6.19, 4.876, -14.079], [4.427, 7.669, -13.951], [4.636, 2.604, -12.348], [2.825, 5.158, -12.292], [2.688, 0.092, -12.3], [-2.411, 5.77, -12.213], [7.978, 2.508, -12.301], [1.424, 7.074, -12.253], [1.126, 3.207, -12.167], [-0.109, 5.305, -12.106], [0.384, 0.6, -12.119], [1.518, 7.914, -10.502], [-3.037, 5.351, -10.439], [4.618, 2.653, -10.461], [1.506, 2.72, -10.349], [3.092, 5.306, -10.383], [3.055, 0.035, -10.385], [7.697, 2.653, -10.396], [-0.001, 0.032, -10.361], [-0.01, 5.314, -10.234], [4.642, 4.437, -9.846], [6.151, 1.73, -9.873], [3.064, 1.806, -9.799], [3.082, 7.092, -9.813], [-0.033, 7.117, -9.755], [-3.074, 7.127, -9.749], [-1.549, 4.415, -9.729], [1.558, 4.469, -9.678], [-0.016, 1.804, -9.694], [4.63, 4.435, -7.919], [6.149, 1.752, -7.934], [3.073, 1.796, -7.891], [3.076, 7.102, -7.902], [-3.079, 7.102, -7.865], [-0.007, 7.115, -7.864], [-1.55, 4.426, -7.848], [1.546, 4.447, -7.819], [0.0, 1.784, -7.833], [6.144, 3.531, -7.262], [4.609, 0.897, -7.26], [4.612, 6.207, -7.26], [3.092, 3.559, -7.244], [7.682, 0.88, -7.255], [1.546, 0.892, -7.242], [1.539, 6.23, -7.238], [-1.542, 6.212, -7.242], [-0.0, 3.558, -7.217], [1.537, 6.225, -5.344], [4.614, 0.892, -5.356], [3.083, 3.553, -5.346], [4.613, 6.211, -5.355], [7.684, 0.887, -5.353], [6.149, 3.542, -5.356], [-1.538, 6.213, -5.348], [1.543, 0.89, -5.348], [0.0, 3.554, -5.333], [3.077, 7.104, -4.728], [6.149, 1.774, -4.727], [4.616, 4.437, -4.728], [-3.076, 7.103, -4.729], [-0.002, 1.774, -4.727], [-1.542, 4.437, -4.726], [-0.003, 7.107, -4.728], [3.08, 1.778, -4.726], [1.541, 4.445, -4.727], [3.076, 7.103, -2.836], [6.152, 1.776, -2.836], [4.614, 4.44, -2.836], [-3.076, 7.103, -2.836], [0.0, 1.776, -2.836], [-1.538, 4.44, -2.836], [0.0, 7.103, -2.836], [3.076, 1.776, -2.836], [1.538, 4.44, -2.836], [0.0, 0.0, -2.205], [7.69, 2.664, -2.205], [6.152, 5.327, -2.205], [-1.538, 7.991, -2.205], [1.538, 2.664, -2.205], [0.0, 5.327, -2.205], [1.538, 7.991, -2.205], [4.614, 2.664, -2.205], [3.076, 5.327, -2.205], [0.0, 0.0, -0.312], [7.69, 2.664, -0.312], [6.152, 5.327, -0.312], [-1.538, 7.991, -0.312], [1.538, 2.664, -0.312], [0.0, 5.327, -0.312], [1.538, 7.991, -0.312], [4.614, 2.664, -0.312], [3.076, 5.327, -0.312], [3.076, 7.103, 0.312], [6.152, 1.776, 0.312], [4.614, 4.44, 0.312], [-3.076, 7.103, 0.312], [0.0, 1.776, 0.312], [-1.538, 4.44, 0.312], [0.0, 7.103, 0.312], [3.076, 1.776, 0.312], [1.538, 4.44, 0.312], [3.076, 7.103, 2.199], [6.152, 1.776, 2.199], [4.614, 4.44, 2.199], [-3.076, 7.103, 2.199], [0.0, 1.776, 2.199], [-1.538, 4.44, 2.199], [0.0, 7.103, 2.199], [3.076, 1.776, 2.199], [1.538, 4.44, 2.199], [1.538, 6.215, 2.83], [4.614, 0.888, 2.83], [3.076, 3.552, 2.83], [4.614, 6.215, 2.83], [7.69, 0.888, 2.83], [6.152, 3.552, 2.83], [-1.538, 6.215, 2.83], [1.538, 0.888, 2.83], [0.0, 3.552, 2.83], [1.535, 6.211, 4.724], [4.612, 0.89, 4.732], [3.075, 3.549, 4.731], [4.619, 6.214, 4.724], [7.688, 0.892, 4.724], [6.154, 3.555, 4.725], [-1.536, 6.212, 4.726], [1.541, 0.888, 4.732], [-0.004, 3.551, 4.726], [3.076, 7.103, 5.335], [6.15, 1.782, 5.347], [4.614, 4.439, 5.346], [-3.07, 7.102, 5.347], [0.001, 1.775, 5.345], [-1.538, 4.44, 5.349], [-0.0, 7.104, 5.345], [3.076, 1.776, 5.366], [1.534, 4.435, 5.346], [3.075, 7.103, 7.209], [0.006, 7.109, 7.235], [4.605, 4.442, 7.236], [0.001, 1.767, 7.236], [6.149, 1.783, 7.239], [1.532, 4.433, 7.237], [-3.068, 7.102, 7.239], [3.075, 1.775, 7.272], [-1.538, 4.439, 7.259], [6.125, 5.331, 7.853], [0.016, 5.349, 7.853], [7.699, 2.639, 7.854], [1.548, 7.992, 7.862], [3.069, 5.336, 7.86], [4.608, 7.981, 7.861], [1.521, 2.658, 7.892], [-1.526, 7.979, 7.893], [4.617, 2.68, 7.892], [3.042, 5.329, 9.724], [6.17, 0.028, 9.727], [-4.601, 7.962, 9.727], [6.129, 5.322, 9.787], [0.005, 5.349, 9.787], [-1.524, 2.649, 9.788], [1.511, 2.651, 9.809], [-1.516, 7.975, 9.81], [4.616, 2.694, 9.81], [-1.539, 4.44, 10.017], [3.076, 1.777, 10.314], [1.539, 4.436, 10.349], [-3.075, 7.106, 10.353], [6.148, 1.777, 10.354], [3.075, 7.102, 10.425], [-0.007, 1.697, 10.566], [0.071, 7.139, 10.565], [4.547, 4.484, 10.567], [3.073, 1.774, 12.441], [1.482, 4.77, 12.527], [6.472, 1.664, 12.534], [-3.336, 6.887, 12.533], [8.545, 0.355, 12.832], [1.579, 7.223, 12.823], [3.724, 5.743, 12.834], [2.354, 3.168, 14.235], [2.245, 0.456, 14.244], [4.634, 1.717, 14.241], [0.258, 1.958, 14.453], [-0.288, 7.222, 14.434], [4.644, 4.136, 14.452], [3.068, 7.106, 14.702], [-1.52, 4.431, 15.976], [1.884, 4.313, 16.29], [5.882, 1.552, 16.281], [-3.124, 7.45, 16.291], [1.533, 1.877, 16.533], [3.95, 3.08, 16.542], [3.778, 0.388, 16.514], [0.011, 4.335, 17.852], [6.857, 3.149, 17.819], [-2.178, 5.806, 17.849], [4.93, 4.649, 18.136], [-0.304, 1.908, 18.162], [0.076, 6.758, 18.133], [3.097, 1.771, 18.379], [3.143, 7.138, 19.684], [-2.702, 6.971, 19.919], [1.285, 4.236, 19.937], [6.155, 2.139, 19.919], [6.192, 4.549, 20.227], [-0.64, 5.736, 20.231], [-0.82, 3.061, 20.245], [4.693, 6.995, 21.53], [2.251, 5.847, 21.52], [7.056, 0.536, 21.526], [0.314, 7.385, 21.729], [4.311, 4.578, 21.756], [0.115, 1.413, 21.809], [-1.486, 4.463, 22.092]]}}, {"contact_face": "(02-21)", "contact_strains_percent": [2.8, -0.2], "area_angstrom2": 73.7, "formula": "C72Mo20S30Si80", "electron_barrier_eV": 0.81, "hole_barrier_eV": 2.33, "interface_energy_J_per_m2": 2.03, "rough_electron_barrier_at_the_opposite_face_eV": 1.98, "k_mesh": [4, 4, 1], "largest_force_eV_per_angstrom": 0.108, "relaxation_settled": true, "thickest_mixed_layer_angstrom": 0.0, "contact_atoms": 50, "contact_atoms_over_3.6_angstrom_from_the_semiconductors": 33, "structure_from_the_learned_potential": {"lattice_angstrom": [[9.227, 0.0, 0.0], [-4.614, 7.991, 0.0], [1.895, 3.881, 35.826]], "species": ["S", "Mo", "S", "Mo", "S", "S", "Mo", "S", "Mo", "Mo", "S", "S", "S", "Si", "Si", "Si", "Si", "Si", "Si", "Si", "Si", "C", "C", "C", "C", "C", "C", "C", "C", "C", "Si", "Si", "Si", "Si", "Si", "Si", "Si", "Si", "Si", "C", "C", "C", "C", "C", "C", "C", "C", "C", "Si", "Si", "Si", "Si", "Si", "Si", "Si", "Si", "Si", "C", "C", "C", "C", "C", "C", "C", "C", "C", "Si", "Si", "Si", "Si", "Si", "Si", "Si", "Si", "Si", "C", "C", "C", "C", "C", "C", "C", "C", "C", "Si", "Si", "Si", "Si", "Si", "Si", "Si", "Si", "Si", "C", "C", "C", "C", "C", "C", "C", "C", "C", "Si", "Si", "Si", "Si", "Si", "Si", "Si", "Si", "Si", "C", "C", "C", "C", "C", "C", "C", "C", "C", "Si", "Si", "Si", "Si", "Si", "Si", "Si", "Si", "Si", "C", "C", "C", "C", "C", "C", "C", "C", "C", "Si", "Si", "Si", "Si", "Si", "Si", "Si", "Si", "Si", "C", "C", "C", "C", "C", "C", "C", "C", "C", "Si", "Si", "Si", "Si", "Si", "Si", "Si", "Si", "Si", "S", "S", "S", "S", "S", "Mo", "Mo", "S", "Mo", "S", "S", "Mo", "Mo", "S", "S", "Mo", "Mo", "S", "S", "Mo", "S", "S", "Mo", "S", "S", "Mo", "Mo", "S", "S", "Mo", "Mo", "S", "S", "Mo", "S", "S", "Mo"], "cartesian_positions_angstrom": [[5.333, 3.57, -13.882], [-1.985, 7.422, -13.878], [1.869, 3.751, -13.472], [3.501, 1.976, -13.323], [0.231, 7.901, -13.032], [-0.898, 1.776, -12.749], [-4.118, 7.788, -11.972], [-2.494, 6.028, -12.084], [1.181, 2.349, -11.641], [3.163, 0.188, -11.364], [4.628, 2.243, -10.88], [3.316, 5.497, -10.758], [-0.012, 4.857, -10.688], [-0.391, 1.369, -9.868], [0.221, 7.121, -9.813], [1.866, 4.247, -9.754], [-2.885, 6.893, -9.736], [6.572, 2.298, -9.717], [2.745, 7.293, -9.729], [2.816, 1.929, -9.679], [-2.064, 4.615, -9.586], [-0.041, 1.709, -7.949], [6.164, 1.821, -7.898], [1.58, 4.412, -7.896], [0.013, 7.077, -7.907], [3.045, 7.104, -7.868], [3.056, 1.789, -7.847], [-3.075, 7.11, -7.854], [4.636, 4.436, -7.77], [-1.547, 4.457, -7.793], [-0.004, 3.523, -7.318], [4.606, 6.172, -7.289], [4.628, 0.897, -7.307], [1.51, 0.876, -7.253], [1.536, 6.192, -7.246], [3.15, 3.58, -7.221], [7.663, 0.879, -7.223], [-1.53, 6.229, -7.217], [6.108, 3.587, -7.186], [1.535, 6.203, -5.354], [4.62, 0.889, -5.388], [3.073, 3.547, -5.325], [4.61, 6.232, -5.354], [7.682, 0.887, -5.342], [6.162, 3.546, -5.3], [-1.533, 6.227, -5.333], [1.531, 0.891, -5.358], [0.007, 3.538, -5.393], [3.079, 7.097, -4.726], [6.15, 1.779, -4.718], [4.614, 4.449, -4.731], [-3.087, 7.105, -4.726], [-0.003, 1.776, -4.729], [-1.529, 4.435, -4.729], [0.005, 7.108, -4.728], [3.076, 1.776, -4.733], [1.538, 4.426, -4.729], [3.076, 7.103, -2.836], [6.152, 1.776, -2.836], [4.614, 4.44, -2.836], [-3.076, 7.103, -2.836], [0.0, 1.776, -2.836], [-1.538, 4.44, -2.836], [0.0, 7.103, -2.836], [3.076, 1.776, -2.836], [1.538, 4.44, -2.836], [0.0, 0.0, -2.205], [7.69, 2.664, -2.205], [6.152, 5.327, -2.205], [-1.538, 7.991, -2.205], [1.538, 2.664, -2.205], [0.0, 5.327, -2.205], [1.538, 7.991, -2.205], [4.614, 2.664, -2.205], [3.076, 5.327, -2.205], [0.0, 0.0, -0.312], [7.69, 2.664, -0.312], [6.152, 5.327, -0.312], [-1.538, 7.991, -0.312], [1.538, 2.664, -0.312], [0.0, 5.327, -0.312], [1.538, 7.991, -0.312], [4.614, 2.664, -0.312], [3.076, 5.327, -0.312], [3.076, 7.103, 0.312], [6.152, 1.776, 0.312], [4.614, 4.44, 0.312], [-3.076, 7.103, 0.312], [0.0, 1.776, 0.312], [-1.538, 4.44, 0.312], [0.0, 7.103, 0.312], [3.076, 1.776, 0.312], [1.538, 4.44, 0.312], [3.076, 7.103, 2.199], [6.152, 1.776, 2.199], [4.614, 4.44, 2.199], [-3.076, 7.103, 2.199], [0.0, 1.776, 2.199], [-1.538, 4.44, 2.199], [0.0, 7.103, 2.199], [3.076, 1.776, 2.199], [1.538, 4.44, 2.199], [1.538, 6.215, 2.83], [4.614, 0.888, 2.83], [3.076, 3.552, 2.83], [4.614, 6.215, 2.83], [7.69, 0.888, 2.83], [6.152, 3.552, 2.83], [-1.538, 6.215, 2.83], [1.538, 0.888, 2.83], [0.0, 3.552, 2.83], [1.539, 6.22, 4.742], [4.611, 0.889, 4.734], [3.074, 3.545, 4.733], [4.618, 6.224, 4.736], [7.697, 0.893, 4.73], [6.143, 3.548, 4.717], [-1.536, 6.221, 4.735], [1.547, 0.885, 4.731], [-0.002, 3.55, 4.726], [3.08, 7.115, 5.356], [6.151, 1.772, 5.336], [4.61, 4.443, 5.332], [-3.069, 7.109, 5.364], [0.018, 1.773, 5.342], [-1.552, 4.438, 5.32], [-0.001, 7.114, 5.359], [3.075, 1.769, 5.366], [1.536, 4.435, 5.34], [-1.573, 4.43, 7.202], [4.6, 4.449, 7.214], [6.154, 1.773, 7.229], [1.526, 4.437, 7.233], [0.041, 1.77, 7.24], [3.083, 7.125, 7.262], [-0.0, 7.116, 7.28], [-3.063, 7.11, 7.283], [3.081, 1.764, 7.288], [-1.511, 2.643, 7.786], [-0.039, 5.312, 7.796], [3.068, 5.337, 7.84], [4.621, 2.684, 7.848], [6.118, 5.328, 7.86], [6.162, 0.016, 7.9], [1.56, 2.676, 7.902], [-4.6, 7.998, 7.902], [-1.534, 7.985, 7.954], [-1.473, 2.615, 9.647], [-0.107, 5.286, 9.658], [3.037, 5.351, 9.702], [4.629, 2.705, 9.711], [6.077, 5.324, 9.777], [0.03, 0.016, 9.837], [6.169, 0.038, 9.868], [1.592, 2.708, 9.875], [-1.52, 7.961, 9.988], [-1.639, 4.36, 10.236], [1.477, 4.554, 10.311], [6.175, 1.886, 10.328], [0.077, 7.002, 10.386], [0.054, 1.799, 10.4], [3.102, 7.08, 10.467], [3.186, 1.813, 10.494], [4.51, 4.447, 10.501], [-3.114, 7.057, 10.493], [6.675, 3.356, 12.071], [0.953, 5.783, 12.115], [3.778, 1.913, 12.526], [0.359, 1.987, 12.593], [-3.563, 6.618, 12.74], [3.249, 6.331, 12.867], [4.633, 4.202, 13.034], [6.85, 0.29, 13.786], [7.705, 2.563, 14.094], [2.682, 4.518, 14.307], [-0.758, 4.838, 14.536], [-0.021, 0.366, 14.427], [0.824, 3.069, 15.018], [5.684, 3.032, 15.368], [2.064, 1.018, 15.489], [6.959, 0.931, 16.082], [-1.428, 3.638, 16.468], [3.952, 7.12, 16.399], [0.486, 7.375, 16.584], [0.133, 1.337, 16.996], [-2.299, 5.739, 17.393], [0.867, 3.677, 17.334], [3.02, 0.092, 17.65], [7.289, 2.014, 18.222], [3.844, 2.3, 18.204], [-0.044, 5.786, 18.372], [5.376, 0.488, 18.757], [1.066, 0.436, 19.11], [2.05, 6.444, 19.462], [-2.262, 6.412, 19.723], [3.163, 1.052, 20.154], [-0.772, 4.584, 20.291], [4.958, 5.019, 20.284], [0.073, 6.788, 20.846], [2.135, 3.1, 21.41], [5.43, 1.18, 21.042], [2.94, 5.462, 21.6]]}, "structure_relaxed_in_r2scan": {"lattice_angstrom": [[9.227, 0.0, 0.0], [-4.614, 7.991, 0.0], [1.932, 3.972, 35.84]], "species": ["S", "Mo", "S", "Mo", "S", "S", "Mo", "S", "Mo", "Mo", "S", "S", "S", "Si", "Si", "Si", "Si", "Si", "Si", "Si", "Si", "C", "C", "C", "C", "C", "C", "C", "C", "C", "Si", "Si", "Si", "Si", "Si", "Si", "Si", "Si", "Si", "C", "C", "C", "C", "C", "C", "C", "C", "C", "Si", "Si", "Si", "Si", "Si", "Si", "Si", "Si", "Si", "C", "C", "C", "C", "C", "C", "C", "C", "C", "Si", "Si", "Si", "Si", "Si", "Si", "Si", "Si", "Si", "C", "C", "C", "C", "C", "C", "C", "C", "C", "Si", "Si", "Si", "Si", "Si", "Si", "Si", "Si", "Si", "C", "C", "C", "C", "C", "C", "C", "C", "C", "Si", "Si", "Si", "Si", "Si", "Si", "Si", "Si", "Si", "C", "C", "C", "C", "C", "C", "C", "C", "C", "Si", "Si", "Si", "Si", "Si", "Si", "Si", "Si", "Si", "C", "C", "C", "C", "C", "C", "C", "C", "C", "Si", "Si", "Si", "Si", "Si", "Si", "Si", "Si", "Si", "C", "C", "C", "C", "C", "C", "C", "C", "C", "Si", "Si", "Si", "Si", "Si", "Si", "Si", "Si", "Si", "S", "S", "S", "S", "S", "Mo", "Mo", "S", "Mo", "S", "S", "Mo", "Mo", "S", "S", "Mo", "Mo", "S", "S", "Mo", "S", "S", "Mo", "S", "S", "Mo", "Mo", "S", "S", "Mo", "Mo", "S", "S", "Mo", "S", "S", "Mo"], "cartesian_positions_angstrom": [[5.363, 3.568, -13.876], [-1.964, 7.436, -13.852], [1.88, 3.723, -13.486], [3.506, 1.96, -13.279], [0.265, 7.913, -13.066], [-0.907, 1.747, -12.763], [-4.146, 7.75, -12.002], [-2.475, 6.005, -12.087], [1.163, 2.358, -11.631], [3.188, 0.135, -11.356], [4.634, 2.227, -10.868], [3.334, 5.529, -10.786], [-0.001, 4.826, -10.721], [-0.38, 1.414, -9.833], [0.251, 7.128, -9.801], [1.882, 4.254, -9.761], [-2.873, 6.898, -9.742], [6.556, 2.295, -9.687], [2.769, 7.308, -9.72], [2.792, 1.897, -9.692], [-2.073, 4.615, -9.589], [-0.044, 1.716, -7.929], [6.164, 1.823, -7.884], [1.585, 4.42, -7.91], [0.021, 7.077, -7.909], [3.06, 7.113, -7.863], [3.045, 1.792, -7.864], [-3.079, 7.108, -7.866], [4.638, 4.433, -7.783], [-1.55, 4.456, -7.796], [-0.004, 3.528, -7.32], [4.614, 6.173, -7.281], [4.619, 0.897, -7.313], [1.508, 0.871, -7.253], [1.547, 6.199, -7.244], [3.145, 3.578, -7.228], [7.667, 0.882, -7.206], [-1.533, 6.232, -7.222], [6.111, 3.593, -7.176], [1.539, 6.201, -5.35], [4.615, 0.889, -5.388], [3.072, 3.546, -5.329], [4.61, 6.232, -5.35], [7.68, 0.888, -5.33], [6.163, 3.544, -5.297], [-1.534, 6.228, -5.335], [1.531, 0.891, -5.356], [0.008, 3.541, -5.39], [3.08, 7.097, -4.726], [6.146, 1.777, -4.72], [4.614, 4.448, -4.733], [-3.086, 7.107, -4.729], [-0.0, 1.778, -4.732], [-1.528, 4.437, -4.732], [0.004, 7.107, -4.733], [3.072, 1.777, -4.736], [1.539, 4.424, -4.731], [3.076, 7.103, -2.836], [6.152, 1.776, -2.836], [4.614, 4.44, -2.836], [-3.076, 7.103, -2.836], [0.0, 1.776, -2.836], [-1.538, 4.44, -2.836], [0.0, 7.103, -2.836], [3.076, 1.776, -2.836], [1.538, 4.44, -2.836], [0.0, 0.0, -2.205], [7.69, 2.664, -2.205], [6.152, 5.327, -2.205], [-1.538, 7.991, -2.205], [1.538, 2.664, -2.205], [0.0, 5.327, -2.205], [1.538, 7.991, -2.205], [4.614, 2.664, -2.205], [3.076, 5.327, -2.205], [0.0, 0.0, -0.312], [7.69, 2.664, -0.312], [6.152, 5.327, -0.312], [-1.538, 7.991, -0.312], [1.538, 2.664, -0.312], [0.0, 5.327, -0.312], [1.538, 7.991, -0.312], [4.614, 2.664, -0.312], [3.076, 5.327, -0.312], [3.076, 7.103, 0.312], [6.152, 1.776, 0.312], [4.614, 4.44, 0.312], [-3.076, 7.103, 0.312], [0.0, 1.776, 0.312], [-1.538, 4.44, 0.312], [0.0, 7.103, 0.312], [3.076, 1.776, 0.312], [1.538, 4.44, 0.312], [3.076, 7.103, 2.199], [6.152, 1.776, 2.199], [4.614, 4.44, 2.199], [-3.076, 7.103, 2.199], [0.0, 1.776, 2.199], [-1.538, 4.44, 2.199], [0.0, 7.103, 2.199], [3.076, 1.776, 2.199], [1.538, 4.44, 2.199], [1.538, 6.215, 2.83], [4.614, 0.888, 2.83], [3.076, 3.552, 2.83], [4.614, 6.215, 2.83], [7.69, 0.888, 2.83], [6.152, 3.552, 2.83], [-1.538, 6.215, 2.83], [1.538, 0.888, 2.83], [0.0, 3.552, 2.83], [1.541, 6.218, 4.739], [4.61, 0.886, 4.732], [3.073, 3.546, 4.732], [4.616, 6.222, 4.734], [7.698, 0.892, 4.728], [6.145, 3.546, 4.715], [-1.536, 6.221, 4.736], [1.549, 0.884, 4.726], [-0.005, 3.548, 4.724], [3.079, 7.115, 5.359], [6.152, 1.77, 5.339], [4.612, 4.442, 5.336], [-3.072, 7.109, 5.364], [0.019, 1.77, 5.344], [-1.553, 4.437, 5.326], [0.002, 7.111, 5.362], [3.075, 1.768, 5.366], [1.532, 4.434, 5.341], [-1.57, 4.43, 7.204], [4.602, 4.449, 7.211], [6.158, 1.768, 7.225], [1.525, 4.435, 7.226], [0.039, 1.768, 7.236], [3.086, 7.123, 7.26], [0.001, 7.114, 7.28], [-3.066, 7.111, 7.277], [3.081, 1.761, 7.281], [-1.509, 2.641, 7.795], [-0.038, 5.31, 7.805], [3.064, 5.335, 7.843], [4.623, 2.68, 7.846], [6.119, 5.332, 7.867], [6.167, 0.012, 7.91], [1.562, 2.676, 7.901], [-4.601, 7.997, 7.916], [-1.535, 7.98, 7.96], [-1.475, 2.617, 9.652], [-0.099, 5.286, 9.668], [3.032, 5.347, 9.693], [4.628, 2.693, 9.695], [6.079, 5.329, 9.772], [0.024, 0.014, 9.854], [6.178, 0.03, 9.871], [1.597, 2.697, 9.858], [-1.519, 7.959, 9.994], [-1.634, 4.371, 10.228], [1.491, 4.542, 10.314], [6.166, 1.877, 10.324], [0.083, 7.005, 10.409], [0.053, 1.804, 10.401], [3.099, 7.055, 10.515], [3.196, 1.814, 10.505], [4.501, 4.438, 10.474], [-3.118, 7.052, 10.51], [6.642, 3.399, 12.045], [0.975, 5.766, 12.135], [3.763, 1.916, 12.548], [0.358, 2.084, 12.595], [-3.55, 6.636, 12.787], [3.247, 6.339, 12.986], [4.629, 4.239, 12.977], [6.91, 0.438, 13.623], [7.677, 2.678, 14.05], [2.685, 4.566, 14.349], [-0.79, 4.93, 14.557], [0.008, 0.51, 14.437], [0.807, 3.136, 14.984], [5.676, 3.045, 15.429], [2.098, 1.112, 15.475], [6.976, 0.979, 15.996], [-1.423, 3.744, 16.49], [3.966, 7.169, 16.326], [0.504, 7.413, 16.523], [0.135, 1.381, 16.978], [-2.252, 5.834, 17.368], [0.862, 3.718, 17.302], [3.037, 0.178, 17.588], [7.233, 2.03, 18.148], [3.804, 2.348, 18.229], [0.014, 5.822, 18.296], [5.374, 0.496, 18.764], [1.094, 0.518, 19.084], [2.082, 6.462, 19.435], [-2.176, 6.523, 19.69], [3.193, 1.095, 20.161], [-0.648, 4.655, 20.243], [5.043, 5.119, 20.317], [0.112, 6.844, 20.834], [2.178, 3.141, 21.433], [5.449, 1.217, 21.063], [3.012, 5.488, 21.679]]}}], "notes_on_the_results": {"notes": ["the search could add or remove atoms at the chemical potentials given, as if from a reservoir, and the interface energy includes what that gained; had the two crystals been their only source, with pure elements left over, the same cells would give 2.46 J/m², or less if those elements reacted in turn"]}, "run_times": ["structure search with the learned potential PET-MAD, 2 runs (202 to 227 atoms): 921 to 1,258 s each on 16 vCPUs (AMD EPYC).", "r²SCAN relaxation in our DFT code, 2 runs (202 to 227 atoms): 350 to 1,416 s each on 16 vCPUs (AMD EPYC, Intel Xeon).", "r²SCAN single point in our DFT code (227 atoms): 2,079 s on 16 vCPUs (Intel Xeon).", "r²SCAN single point in our DFT code (202 atoms): 226 s on 16 vCPUs (AMD EPYC)."]}